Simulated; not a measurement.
{"formula": "LiZnRhF6", "space_group": "P4_2nm", "property": "spin–orbit splittings at the band edges", "method": {"name": "r²SCAN with spin–orbit coupling", "program": "dft", "known_error": "In our tests on 11 semiconductors with no atom heavier than tellurium, r²SCAN's split-off energies were typically 5% under the measured ones (in Carrier and Wei, arXiv:cond-mat/0403409), while its gaps are usually too narrow, and its spin splittings have had only one test against measurement (Sakano et al., arXiv:1205.3005)."}, "notes": ["The bands, and so the gap, were made self-consistent with spin–orbit coupling, with no atom moved.", "Coordinates of k are in the reciprocal axes of the conventional cell.", "The remaining notes are on the crystal's structure and ground state.", "In our tests on compounds of Rh, Ir, Pd, Pt or Au with oxygen or a halogen, the gap in r²SCAN was typically 30 to 50% narrower than HSE06's, which may itself be too wide."], "caution": "Some of these results are doubtful; see the notes after them.", "structure": {"cell": {"a": 4.661, "c": 9.249}, "sites": [["Li", "2a", 0, 0, 0], ["Zn", "2a", 0, 0, 0.3302], ["Rh", "2a", 0, 0, 0.6661], ["F", "4c", 0.1945, 0.1945, 0.5022], ["F", "4c", 0.1944, 0.1944, 0.8304], ["F", "4c", 0.1991, 0.1991, 0.1648]], "relaxed_in": "r²SCAN", "starting_structure": "a calculated one from the Materials Project"}, "values": {"r²SCAN_gap_without_the_coupling_eV": 2.41, "r²SCAN_gap_with_the_coupling_eV": 2.33, "valence_top_at": "near k = (0.04, 0, 0)", "conduction_bottom_at": "A", "valence_spin_splitting_meV": 4, "valence_spin_splitting_coefficient_α_eV_Å": "under 0.05", "conduction_spin_splitting_meV": 0, "conduction_spin_splitting_coefficient_α_eV_Å": "under 0.05"}, "ground_state": {"method": "r²SCAN", "program": "dft", "energy_above_hull_meV_per_atom": 0, "magnetic_order": "none"}, "notes_on_the_results": {"notes": ["Without the coupling, the valence edge at Γ has three levels within 16 meV. With it, the second pair of levels there lies 5.8 meV lower than the first, and the third 177 meV lower. The closest fit to one threefold level has a split-off energy of 174 meV. That doesn't count as a value, since without the coupling another level lies only 84 meV beyond them, and may be among those pairs.", "Without the coupling, the conduction edge isn't a threefold level that lies clear of the other bands, so it gets no split-off energy.", "Spins at the valence edge: the band's two branches lie 4.3 meV apart. The edge lies 0.056 Å⁻¹ from Γ, where time reversal makes them meet, and 1.1 meV higher than the band there. Near Γ they have no splitting that is linear in k, or one with a coefficient under 0.05 eV Å. The fit gives about 0.043, which is too small to be resolved here.", "Spins at the conduction edge: the band's two branches lie within 1 meV of each other. Near A they have no splitting that is linear in k, or one with a coefficient under 0.05 eV Å."]}, "run_times": {"this_property": ["r²SCAN+SOC single point with band energies (18 atoms, 75 k-points, with a search for the band edges over many further k-points): 50 s on 16 vCPUs (Intel Xeon)."]}}